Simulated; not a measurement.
{"formula": "TiPdPt2", "space_group": "P4/mmm", "property": "plasma frequency and Fermi velocity", "method": {"name": "r²SCAN", "program": "The DFT code and BoltzTraP2 26.3.1", "known_error": "In our tests on 28 metals, its plasma frequencies missed the measured ones by 13% in the median and were mostly too high, most of all in the magnets Fe and FeSn, at 1.7 and 2.6 times the measured."}, "notes": ["BoltzTraP2 interpolated the bands from 765 irreducible k-points. The sums over the Fermi surface are at 300 K, without spin–orbit coupling. The plasma frequency is Drude's, unscreened. All electrons are taken to have one mean free path λ, which isn't calculated. Correlations that make electrons heavier are left out."], "values": {"plasma_frequency_eV": 2.64, "rms_fermi_velocity_1e5_m_per_s": 4.32, "resistivity_times_mean_free_path_1e-16_ohm_m2": 37.8, "lowest_plasma_frequency_eV": 2.52, "highest_plasma_frequency_eV": 2.7, "resistivity_times_mean_free_path_along_best_axis_1e-16_ohm_m2": 37.2, "resistivity_times_mean_free_path_along_worst_axis_1e-16_ohm_m2": 39.1}, "structure": {"cell": {"a": 3.925, "c": 3.882}, "sites": [["Ti", "1a", 0, 0, 0], ["Pd", "1c", 0.5, 0.5, 0], ["Pt", "2e", 0, 0.5, 0.5]], "relaxed_in": "r²SCAN", "starting_structure": "a calculated one from the Alexandria database"}, "ground_state": {"method": "r²SCAN", "program": "dft", "energy_above_hull_meV_per_atom": 5, "magnetic_order": "none"}, "notes_on_the_results": {"notes": ["The plasma frequency is 2.70 eV in the ab plane and 2.52 along c, with a root mean square of 2.64. On their own k-mesh, these sums have 0.21 states per eV and atom at the Fermi level.", "The resistivity times λ is 37.2 × 10⁻¹⁶ Ω m² in the ab plane and 39.1 along c, with a harmonic mean of 37.8."]}, "run_times": {"this_property": ["r²SCAN single point with band energies, 5 runs (4 atoms, 686 k-points): from 8 s (bands at 308 k-points) to 17 s (bands at 765 k-points) on 4 vCPUs (AMD EPYC), summing to 61 s.", "BoltzTraP2, band interpolation and Boltzmann transport, 3 runs (4 atoms, 7 bands): from 8 s (128 irreducible k-points) to 21 s (765 irreducible k-points) on 4 vCPUs (Intel Xeon), summing to 39 s.", "Together these used 6.7 vCPU-minutes."]}}